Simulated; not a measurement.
{"fragment": "SiHCl3", "formula": "SiHCl3", "face": "Mo₅Si₃(110)", "about": "Part of a network of reactions for the thermal atomic layer deposition of Mo5Si3 on itself. The slab was cut from the crystal at rev-vdW-DF2's lattice (a = 9.661, c = 4.905 Å), and is 6.8 Å thick, with its lowest 39% of atoms held and Si outermost. In rev-vdW-DF2 it had the lowest surface energy of 18 endings of 3 low-index faces that aren't polar, each in its smallest cell, at chemical potentials midway between those of the film's equilibria with its two neighbouring solids. In rev-vdW-DF2's tests of this slab with Cl, CO and an adatom, a finer k-mesh than the energies' moved an energy of adsorption by up to 0.01 eV (0.7%), a wider cell (where the site was the same) by 0.010 eV (0.5%), and more held layers by 0.11 eV (5.8%), where the percentages are of those energies' mean size.", "method": "Plane-wave PAW DFT. rev-vdW-DF2 made the structures and vibrations, from starts that learned potentials proposed, and r²SCAN+rVV10, optB88-vdW and RPBE are single points on those structures. optB88-vdW is close kin to rev-vdW-DF2, so their agreement shows little, and RPBE has no dispersion, so it binds large fragments too weakly. A star marks what is adsorbed. Each fragment is alone in its cell on a clean face, where a film that grows is crowded and rough. Energies are electronic, with no zero-point energy unless they say so. The slab is Mo30Si24, with its lowest 21 atoms held, in a cell of 1.01 nm² by 25 Å, with a dipole correction. Its k-mesh is 2×2 shifted for structures and 3×3 for energies, which are extrapolated from a Gaussian smearing of 0.2 eV. Each energy had a search for lower electronic states. rev-vdW-DF2's also tested for a magnet, and the other methods have spin only where it found one. Free molecules and solids were relaxed in rev-vdW-DF2 too, in cells and meshes of their own, and each method has one cutoff for them and the slab. Atoms count as bonded within 1.22 times the sum of their covalent radii plus 0.1 Å, and hollows of different stacking aren't told apart. Wavenumbers are with the slab held still, so by the reduced mass the stretch of a bond to one of its atoms is too low, by up to about half where that atom is much the lighter.", "search": "The learned potential PET-MAD relaxed 112 starts, which were made by bringing the free molecule down onto the face, so a form that lies behind a barrier isn't among them. It then tried 64 changes to the lowest. Another learned potential relaxed 144 more starts. DFT relaxed 5 of the proposed structures.", "known_errors": ["Against 9 binding energies of H, O and small molecules on Ru, Rh and Ir, derived from measurements, the mean absolute error was 0.33 eV (29% of the mean size) in rev-vdW-DF2, 0.49 (43%) in r²SCAN+rVV10, 0.33 (29%) in optB88-vdW and 0.29 (25%) in RPBE. In rev-vdW-DF2, all of them were too strong. RPBE's error is mostly that of NH₃ and two alkanes, which it binds too weakly or not at all. In rev-vdW-DF2, 7 differences between them of over 0.2 eV (0.61 on average) were 25% off, and 100% had the right sign. So rev-vdW-DF2 missed our pass mark (0.2 eV and 25%, with differences under 50% off and 85% right in sign). Trends between faces are barely tested. No measured case had a halogen, a precursor or a large ligand, or was on Mo or a compound.", "A random 75 early fragments were searched again, about three times as hard and from another seed. In rev-vdW-DF2 that found a state over 0.1 eV lower (3% of a mean formation energy) in 6 of them, by at most 0.8 eV. The larger ones among them had had about 50 to 65 starts on PET-MAD, where later ones have 112."], "adsorption_energy_eV": {"reaction": "SiHCl3(g) → SiHCl3*", "rev-vdW-DF2": -0.38, "r²SCAN+rVV10": -0.41, "optB88-vdW": -0.47, "RPBE": 0.36, "range": "0.83 eV, 205% of their mean size (0.09 eV without RPBE)", "signs": "differ, but only by RPBE's"}, "formation_energy_eV": {"reaction": "3 HCl(g) + SiH4(g) → SiHCl3* + 3 H2(g)", "rev-vdW-DF2": -2.8, "r²SCAN+rVV10": -2.94, "optB88-vdW": -2.97, "RPBE": -1.78, "range": "1.19 eV, 45% of their mean size (0.17 eV without RPBE)", "signs": "agree"}, "desorption": {"about": "Whole, by detailed balance with an ideal gas, assuming that every collision sticks with no barrier, on 15 sites a nm². It may react sooner. The adsorbate's atoms vibrate harmonically on a rigid slab, with imaginary modes and those under 50 cm⁻¹ raised to that, which understates the entropy of what is loosely bound.", "°C": [200, 300, 400], "rev-vdW-DF2_zero_point_change_on_adsorbing_eV": -0.01, "free_energy_of_adsorption_at_10_Pa_eV": {"rev-vdW-DF2": [0.79, 1.02, 1.25], "r²SCAN+rVV10": [0.76, 1.0, 1.23], "optB88-vdW": [0.7, 0.93, 1.16]}, "log10_rate_constant_per_s": {"rev-vdW-DF2": [12.2, 12.8, 13.1], "r²SCAN+rVV10": [12.0, 12.6, 12.9], "optB88-vdW": [11.3, 12.0, 12.4], "range": [0.9, 0.8, 0.7]}, "unbound_at_this_structure_or_too_weakly_bound_for_a_rate_in": ["RPBE"]}, "in_rev-vdW-DF2": {"bonded": "H to 1 Mo", "bonds_to_the_slab_Å": {"H3–Mo(s)": [2.15]}, "own_bonds_Å": {"Cl1–Si2": 2.04, "Si2–H3": 1.5, "Si2–Cl4": 2.04, "Si2–Cl5": 2.04}, "bader_charge_e": -0.06, "bader_charges_e": {"Cl1": -0.73, "Si2": 2.76, "H3": -0.64, "Cl4": -0.73, "Cl5": -0.73}, "work_function_eV": {"clean": 4.92, "with_it": 4.81}, "d_band_centre_of_the_bonded_atoms_when_clean_eV": -0.32, "largest_move_of_a_slab_atom_Å": 0.07, "wavenumbers_cm-1": "7 17 23 44 50 63 164 165 246 453 574 575 626 654 1997", "poses_and_their_eV_above_it_on_the_structures_mesh": [["H to 1 Mo", 0.0], ["no bond to the slab", 0.0]], "structure_Å": "Cl1 0.00 0.00 3.68; Si2 -1.21 -1.25 2.62; H3 -0.97 -1.04 1.15; Cl4 -3.17 -0.84 2.99; Cl5 -0.78 -3.20 3.04; Mo(s) -0.63 -0.66 -0.94"}, "run_times": ["a search for a fragment's poses with the learned potential PET-MAD (59 atoms): 674 s on 16 vCPUs (Intel Xeon).", "relaxations with a learned potential, and not DFT (59 atoms): 18 s on one shared H100.", "rev-vdW-DF2 relaxation of a slab, 6 runs (54 to 59 atoms): 20 to 770 s each on 16 vCPUs (AMD EPYC, Intel Xeon).", "rev-vdW-DF2 single point on a slab, with a search for lower electronic states, 3 runs (54 to 59 atoms): 17 to 206 s each on 16 vCPUs (AMD EPYC, Intel Xeon).", "r²SCAN+rVV10 single point on a slab, with a search for lower electronic states, 2 runs (54 to 59 atoms): 51 to 176 s each on 16 vCPUs (AMD EPYC, Intel Xeon).", "optB88-vdW single point on a slab, with a search for lower electronic states, 2 runs (54 to 59 atoms): 41 to 61 s each on 16 vCPUs (AMD EPYC, Intel Xeon).", "RPBE single point on a slab, with a search for lower electronic states, 2 runs (54 to 59 atoms): 25 to 41 s each on 16 vCPUs (AMD EPYC, Intel Xeon).", "rev-vdW-DF2 force constants of an adsorbate by finite differences in the DFT code (59 atoms): 274 s on 16 vCPUs (AMD EPYC)."]}